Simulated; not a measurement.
{"formula": "Rb2NaNpCl6", "space_group": "P2_1/c", "property": "electric field gradients and quadrupole couplings", "method": {"name": "r²SCAN+U (U = 1 eV on Np)", "program": "dft", "known_error": "In our tests on 74 crystals, none a known magnet or with a U, 83 quadrupole couplings lay typically 10% from the measured ones, but small ones can be far off, and in four salts with nearly degenerate d orbitals Fe's Mössbauer splittings were mostly 1.6 to 3 times too large."}, "notes": ["The gradients are for atoms at rest. Vzz is the tensor's principal value of largest size. A coupling is the size of eQVzz/h, for the isotope's tabulated quadrupole moment Q (Stone, IAEA, INDC(NDS)-0833, 2021). A site's number counts its element's sites in the structure's order.", "Spin–orbit coupling is left out, which can move the gradients at and beside Np. In our tests it moved some heavy elements' by next to nothing, and Bi's in Bi₂Se₃ by over half.", "The gradients are those of the magnetic state, whose order, uneven filling of the orbitals or slight distortion can give a site a gradient or an asymmetry that the structure's symmetry forbids. Where it makes a site's atoms differ, the largest is given. An NQR line leaves out the hyperfine field of that order, which would split it.", "The remaining notes are on the crystal's structure and ground state.", "The ground state's moments on neptunium are the spins alone, without the orbital moments that spin–orbit coupling brings. The real moments on neptunium, and their order, may be quite different, or they may vanish.", "With spin–orbit coupling a gap in r²SCAN+U is usually too narrow, so it needn't be nearer the real one than the gap without.", "r²SCAN+U can choose the wrong magnetic order, or give one to a crystal that really has none."], "caution": "The crystal's structure or ground state is in some doubt; see the notes after the results.", "values": {"sites": {"Rb": {"Vzz_1e21_V_per_m2": -1.41, "asymmetry": 0.37, "isotope": "87Rb", "quadrupole_coupling_size_MHz": 4.57, "highest_NQR_line_MHz": 2.33}, "Na": {"Vzz_1e21_V_per_m2": -0.133, "asymmetry": 0.79, "isotope": "23Na", "quadrupole_coupling_size_MHz": 0.335, "highest_NQR_line_MHz": 0.184}, "Np": {"Vzz_1e21_V_per_m2": null}, "Cl1": {"Vzz_1e21_V_per_m2": 2.97, "asymmetry": 0.32, "Vzz_axis": "towards a neighbouring Np", "isotope": "35Cl", "quadrupole_coupling_size_MHz": 5.87, "highest_NQR_line_MHz": 2.99}, "Cl2": {"Vzz_1e21_V_per_m2": 3.15, "asymmetry": 0.39, "Vzz_axis": "towards a neighbouring Np", "isotope": "35Cl", "quadrupole_coupling_size_MHz": 6.22, "highest_NQR_line_MHz": 3.19}, "Cl3": {"Vzz_1e21_V_per_m2": 3.15, "asymmetry": 0.28, "Vzz_axis": "towards a neighbouring Np", "isotope": "35Cl", "quadrupole_coupling_size_MHz": 6.22, "highest_NQR_line_MHz": 3.15}}}, "structure": {"cell": {"a": 7.449, "b": 7.8, "c": 13.014, "beta": 124.53}, "sites": [["Rb", "4e", 0.2324, 0.0614, 0.751], ["Na", "2a", 0, 0, 0], ["Np", "2d", 0.5, 0, 0.5], ["Cl", "4e", 0.1594, 0.2014, 0.4555], ["Cl", "4e", 0.2633, 0.7063, 0.4601], ["Cl", "4e", 0.3329, 0.0232, 0.2508]], "relaxed_in": "r²SCAN+U (U = 1 eV on Np)", "starting_structure": "a calculated one from the Alexandria database"}, "ground_state": {"method": "r²SCAN+U", "program": "dft", "energy_above_hull_meV_per_atom": 22, "magnetic_order": "ferromagnetic", "kind_of_order_is_decided_in_this_method": false}, "notes_on_the_results": {"notes": ["In 10²¹ V/m², Vzz comes out as −9.31 (asymmetry 0.18) at Np. That isn't given as a value, since the f shell may be partly filled, and this calculation can't be relied on for which of its orbitals are filled.", "By Löwdin's projections, Cl1's p orbital along the axis of Vzz holds 1.81 electrons, and the two across it 1.90 each on average; Cl2's p orbital along the axis of Vzz holds 1.81 electrons, and the two across it 1.90 each on average; Cl3's p orbital along the axis of Vzz holds 1.81 electrons, and the two across it 1.90 each on average. These counts move charge from anions to cations, so they compare only between sites with like neighbours, and to about 0.03 electron. In our tests an imbalance of under 0.2 electron followed the gradient poorly.", "The remaining notes are on the crystal's structure and ground state.", "The magnetic order is undecided, since the lowest states are too close to rank with confidence. The spins lie 7.4 Å or more apart and hardly couple, so they would be paramagnetic at all but the lowest temperatures.", "The electrons with a U may settle in several states, and this is the lowest that a search found in this cell."]}, "run_times": {"this_property": ["r²SCAN+U single point with electric field gradients (20 atoms, 72 k-points, spin-polarised): 69 s on 16 vCPUs (Intel Xeon).", "r²SCAN+U single point (20 atoms, 72 k-points, spin-polarised): 82 s on 16 vCPUs (Intel Xeon).", "Together these used 40 vCPU-minutes."]}}